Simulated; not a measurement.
{"formula": "ScZrAu4", "space_group": "P4/mmm", "property": "Bader charges", "method": {"name": "r²SCAN, with Bader's analysis of the density", "program": "our DFT code", "known_error": "In our tests on over 100 crystals, our DFT code's and VASP's mean charges of an element differed by 0.01 e in the median, and by about 0.3 e at most, in perchlorates, where our DFT code's match a calculation with all the electrons."}, "notes": ["A Bader charge is not an oxidation state: in a salt it's usually smaller, and in an alloy it also counts how the atoms share the space.", "Our own script averages the atoms' charges, and gives any maximum of the density on a bond between two like atoms of a non-metal or metalloid to those atoms.", "Electrons between the atoms, as in an electride, count as an atom's unless the density has a maximum there.", "The values leave out spin–orbit coupling."], "structure": {"cell": {"a": 3.565, "c": 8.744}, "sites": [["Sc", "1a", 0, 0, 0], ["Zr", "1d", 0.5, 0.5, 0.5], ["Au", "2g", 0, 0, 0.3331], ["Au", "2h", 0.5, 0.5, 0.1639]], "relaxed_in": "r²SCAN", "starting_structure": "a calculated one from the Open Quantum Materials Database"}, "values": {"mean_charges_e": {"Sc": 1.71, "Zr": 1.84, "Au": -0.89}, "mean_basin_volumes_Å3": {"Sc": 10.3, "Zr": 13.1, "Au": 21.9}}, "ground_state": {"method": "r²SCAN", "program": "our DFT code", "energy_above_hull_meV_per_atom": 0, "magnetic_order": "none"}, "run_times": {"this_property": ["Our DFT code, r²SCAN single point with Bader charges (6 atoms, 768 k-points): 14 s on 4 vCPUs (AMD EPYC)."]}}